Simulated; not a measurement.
{"title": "Electromigration barriers: the Hf vacancy on HfSi(110)", "crystal": {"formula": "HfSi", "structure": "FeB type", "space group": "Pnma (62)", "r²SCAN conventional cell's edges in Å, and its angles": [6.868, 3.771, 5.226, 90.0, 90.0, 90.0]}, "face": "An ideal cut, bare and relaxed, with no search for a reconstruction or segregation. It has Hf and Si outermost. Of this plane's 4 ideal cuts it's the lowest in r²SCAN, at the exact composition. Of the 5 densest lattice planes that were compared, this has the lowest r²SCAN surface energy, as the mean of a cut's two sides. Those cuts are all between whole layers. A face with only part of its top layer wasn't among them, and can be lower.", "method": "Plane-wave PAW DFT, in a periodic slab of 96 atoms, 9.2 Å thick, with its lowest layers held, about 15 Å of vacuum and a dipole correction, at the perfect crystal's lattice at 0 K, with no spin–orbit coupling or zero-point energy. The learned potential PET-MAD proposed the starting structures, and gives none of the values. Structures and vibrations are r²SCAN's, without spin, with 0.25 eV of Gaussian smearing and k-points about 0.24 Å⁻¹ apart. Energies are single points on an interpolated mesh that is twice as fine, extrapolated from 0.15 eV of smearing to none, each with a search for lower electronic and magnetic states at 0.40 Å⁻¹. PBEsol and RPBE take those structures, scaled to their own volumes of the crystal. The smooth cutoff's middle is 360 eV in r²SCAN and 360 eV in the others.", "lab_check": "This method missed its lab check. The main method differed from 11 measured barriers of a metal's own adatom, on faces of Al, Cu, Ir, Rh and W, by 22% on average (9 too high), and gave no value for 1 more. Our limit for passing is 20%. Vacancies, formation energies and compounds' faces are unchecked.", "our_tests": "In r²SCAN, on pure metals, larger slabs moved 47 defects' easiest barriers on average by 5% of their mean size (0.29 eV at most, and 8 by over 10%), their formation energies by 10% (0.22 eV, and 22), and 39 activation energies by 4% (0.28 eV, and 7). Denser k-points moved barriers and activation energies by under 1% on average, and δD's prefactor by up to twofold. Compounds' faces weren't tested so. A search can miss a lower form or route. ", "about": "As this defect travels it carries 1 Hf atom the other way. A migration barrier is the highest saddle of the lowest route found on which the defect advances without end, over the lowest form that has the same atoms, which needn't lie on that route. How much it carries depends on its number too, so the activation energy adds its formation energy, with atoms taken from or given to the bulk. That is an effective energy at 300 °C, with the chemical potentials that the bulk's single defects set at the exact composition. δD is its number per area in equilibrium, with its vibrations' entropy, times its diffusion coefficient and an atom's volume, on a terrace with no steps or thermal expansion. Neither δD nor the activation energy is given where it forms for under 0.15 eV in this slab, since a face with so cheap a defect wouldn't stay as it was cut. Rates are from classical harmonic transition-state theory, with the forms in equilibrium with each other, and are poor for barriers under about 0.15 eV. All methods use r²SCAN's vibrations of all the free atoms, in which any mode under 0.7 THz counts as that, but for a saddle's unstable one. Diffusion is that of a walk on the listed hops. A hop with no prefactor of its own takes that of r²SCAN's limiting one, and a form with no vibrations of its own takes the entropy of r²SCAN's lowest. The walk's count of parallel paths can be threefold off. The temperatures stand for a working chip, an accelerated test and the hottest step in making its wiring, at zero pressure. The current's force isn't calculated here. Lengths are in Å, volumes in Å³, charges in e and moments in μB. Bader charges are rough, and are left out where the program found their basins unstable.", "search": {"about": "The potential tried hops of near atoms of either element into an empty site, and of two in a chain where one alone fell back. The defect had to stay within about 5 Å across, with at most three further misplaced atoms or empty sites, and no deeper than 1.6 Å. It sought no saddle over 7 eV. r²SCAN screened the likely hops by single points, and refined the lowest routes by climbing-image elastic bands.", "on the potential": {"forms": 52, "elastic bands": 747}, "in r²SCAN": {"single points": 39, "relaxations": 8, "elastic bands": 14}}, "effective formation energy of its lowest form, eV": {"PBEsol": -0.09, "RPBE": -0.2}, "supercell": [[10.4524, -7.8349, 0.0], [10.4524, 7.8349, 0.0], [0.0, 0.0, 24.0]], "top layers of the clean face, in r²SCAN": {"Si": {"mean Bader charge": -1.29}, "Hf": {"mean Bader charge": 1.34}}, "forms, with energies over each method's lowest": [{"form": 1, "energy, eV": {"r²SCAN": 0.0, "PBEsol": 0.0, "RPBE": 0.0}, "in r²SCAN": {"parts": [{"part": "Hf vacancy", "site's depth under the top": 0.0, "neighbours": {"Si": "1 at 2.37, 1 at 2.56, 1 at 2.85, 1 at 2.87", "Hf": "1 at 3.11, 1 at 3.21"}, "neighbours in the perfect cell": {"Si": "2 at 2.59, 1 at 2.74, 1 at 2.78", "Hf": "1 at 3.09, 1 at 3.23"}, "neighbours' mean Bader charges": {"Si": -1.05, "Hf": 1.44}}], "structure": {"elements, in order": "Si20Hf20Si28Hf27", "positions": [[11.1798, -7.0196, 6.9379], [13.7929, -2.5845, 7.2222], [12.3382, -4.0098, 8.5907], [4.4989, 0.4254, 8.875], [11.1798, -0.9999, 10.2435], [5.9536, 0.8153, 6.9379], [8.5667, 5.2504, 7.2222], [7.112, 3.8251, 8.5907], [9.7251, 0.4254, 8.875], [16.4061, -0.9999, 10.2435], [11.1798, 0.8153, 6.9379], [13.7929, 5.2504, 7.2222], [12.3382, 3.8251, 8.5907], [14.9513, 0.4254, 8.875], [11.1798, 6.835, 10.2435], [16.4061, 0.8153, 6.9379], [8.5667, -2.5845, 7.2222], [7.112, -4.0098, 8.5907], [20.1776, 0.4254, 8.875], [5.9536, -0.9999, 10.2435], [3.2708, 0.0178, 6.5], [11.1101, -1.787, 7.6601], [4.5685, 3.0276, 8.1528], [1.9554, 1.2229, 9.3129], [13.7232, -1.7974, 9.8055], [8.497, 0.0178, 6.5], [16.3364, -1.787, 7.6601], [9.7947, 3.0276, 8.1528], [7.1816, 1.2229, 9.3129], [8.497, 6.0375, 9.8055], [13.7232, 0.0178, 6.5], [11.1101, 6.0479, 7.6601], [15.0209, 3.0276, 8.1528], [12.4078, 1.2229, 9.3129], [3.2708, -1.7974, 9.8055], [18.9495, 0.0178, 6.5], [5.8839, -1.787, 7.6601], [9.7947, -4.8073, 8.1528], [17.6341, 1.2229, 9.3129], [8.497, -1.7974, 9.8055], [13.7772, -4.3893, 10.5328], [12.362, -5.7829, 11.9323], [14.9373, -1.3592, 12.1562], [11.2304, -2.7114, 13.6965], [3.3136, 1.7146, 14.0116], [1.8783, 0.2915, 15.3252], [15.2135, -3.1648, 15.4893], [8.5581, 3.4403, 10.5259], [7.1422, 2.0349, 11.912], [9.7332, 6.4759, 12.1366], [16.4176, -2.7677, 13.4843], [8.5579, 1.7054, 14.0054], [7.1104, 0.2899, 15.3112], [9.9353, 4.6832, 15.5543], [13.7828, 3.446, 10.5272], [12.363, 2.0439, 11.9071], [4.5034, -1.3552, 12.141], [11.1573, 5.0738, 13.5014], [13.7548, 1.7051, 13.9848], [12.4158, 0.2457, 15.2435], [4.6816, -3.1505, 15.5475], [8.5566, -4.3916, 10.5192], [17.583, 2.0389, 11.908], [9.7622, -1.3888, 12.1514], [5.92, -2.77, 13.4951], [8.5307, -6.1315, 13.9849], [17.5544, 0.2836, 15.3147], [9.7976, -3.1956, 15.5059], [11.0922, -3.5874, 11.0009], [4.5645, 1.2442, 11.4599], [12.4207, -0.5377, 12.6001], [13.7545, -3.5848, 13.136], [11.0826, -5.3286, 14.2481], [15.0389, -0.5881, 14.6762], [5.8603, 4.2312, 10.9704], [9.8008, 1.2253, 11.4613], [17.6514, -0.5456, 12.6099], [8.5254, 4.2483, 13.1188], [5.8874, 2.5058, 14.2232], [9.8257, 7.272, 14.6514], [17.7587, -2.2924, 15.6377], [11.0959, 4.2419, 10.9684], [15.019, 1.231, 11.4565], [1.9676, -0.5405, 12.6147], [13.7155, 4.2641, 13.1269], [11.1251, 2.5022, 14.2405], [4.5965, -0.5608, 14.6578], [12.5136, 5.5643, 15.6572], [5.8689, -3.5962, 10.9636], [9.7944, -6.5924, 11.4559], [7.2126, -0.5585, 12.613], [8.4857, -3.5826, 13.092], [16.3293, 2.4956, 14.2238], [9.8086, -0.5515, 14.6554], [7.2747, -2.2794, 15.6451]]}}}, {"form": 2, "energy, eV": {"r²SCAN": 0.59, "PBEsol": 0.5, "RPBE": 0.56}, "in r²SCAN": {"parts": [{"part": "Si vacancy", "site's depth under the top": 0.3}, {"part": "Hf vacancy", "site's depth under the top": 0.0}, {"part": "Si adatom", "height over the top": 0.05, "straight beneath": "no atom", "neighbours": {"Si": "2 at 2.35", "Hf": "1 at 2.72, 1 at 2.84, 1 at 2.91, 1 at 3.08"}}], "the parts' distances from each other": [2.59, 2.99, 5.36]}}, {"form": 3, "energy, eV": {"r²SCAN": 1.5, "PBEsol": 1.44, "RPBE": 1.41}, "in r²SCAN": {"parts": [{"part": "Hf vacancy", "site's depth under the top": 0.0}], "other atoms far off any site, with that distance": [["Hf", 2.04]]}}, {"form": 4, "energy, eV": {"r²SCAN": 1.8, "PBEsol": 1.82, "RPBE": 1.65}, "in r²SCAN": {"parts": [{"part": "Hf vacancy", "site's depth under the top": 1.4}]}}, {"form": 5, "energy, eV": {"r²SCAN": 1.91, "PBEsol": 1.92, "RPBE": 1.67}, "in r²SCAN": {"parts": [{"part": "Si vacancy", "site's depth under the top": 0.1}, {"part": "Hf vacancy", "site's depth under the top": 0.0}, {"part": "Si adatom", "height over the top": 1.36, "straight beneath": "Si, 6.8 down", "neighbours": {"Si": "1 at 2.35", "Hf": "1 at 2.61, 1 at 2.63"}}], "the parts' distances from each other": [2.78, 3.22, 4.44]}}, {"form": 6, "energy, eV": {"r²SCAN": 1.93, "PBEsol": 1.98, "RPBE": 1.78}, "in r²SCAN": {"parts": [{"part": "Hf vacancy", "site's depth under the top": 1.0}]}}, {"form": 7, "energy, eV": {"r²SCAN": 1.96, "PBEsol": 1.89, "RPBE": 1.74}, "in r²SCAN": {"parts": [{"part": "Si vacancy", "site's depth under the top": 0.3}, {"part": "Hf vacancy", "site's depth under the top": 0.0}, {"part": "Si adatom", "height over the top": 0.94, "straight beneath": "no atom", "neighbours": {"Si": "1 at 2.34", "Hf": "1 at 2.65, 1 at 2.74"}}], "the parts' distances from each other": [2.59, 3.92, 4.9]}}], "hops, with energies likewise": [{"hop": 1, "from form": 1, "to form": 3, "moves": ["Hf goes 2.03 Å, from Hf's site to off the sites"], "saddle, eV": {"r²SCAN": 1.55, "PBEsol": 1.48, "RPBE": 1.45}}, {"hop": 2, "from form": 2, "to form": 1, "moves": ["Si goes 2.3 Å, from Si's site to Si's site", "Si goes 2.14 Å, from off the sites to Si's site"], "saddle, eV": {"r²SCAN": 1.89, "PBEsol": 1.78, "RPBE": 1.7}}, {"hop": 3, "from form": 1, "to form": 5, "moves": ["Si goes 3.23 Å, from Si's site to off the sites"], "saddle, eV": {"r²SCAN": 2.42, "PBEsol": 2.4, "RPBE": 2.13}}, {"hop": 4, "from form": 7, "to form": 2, "moves": ["Si goes 3.15 Å"], "saddle, eV": {"r²SCAN": 2.46, "PBEsol": 2.21, "RPBE": 2.2}}, {"hop": 5, "from form": 6, "to form": 1, "moves": ["Hf goes 3.08 Å, from Hf's site to Hf's site"], "saddle, eV": {"r²SCAN": 2.82, "PBEsol": 2.8, "RPBE": 2.59}}, {"hop": 6, "from form": 1, "to form": 4, "moves": ["Hf goes 3.66 Å, from Hf's site to Hf's site"], "saddle, eV": {"r²SCAN": 3.18, "PBEsol": 3.13, "RPBE": 2.95}}, {"hop": 7, "from form": 1, "to form": 6, "moves": ["Hf goes 3.29 Å, from Hf's site to Hf's site"], "saddle, eV": {"r²SCAN": 3.8, "PBEsol": 3.79, "RPBE": 3.52}, "r²SCAN Vineyard prefactor from form 1, THz": 62.0}, {"hop": 8, "from form": 1, "to form": 3, "moves": ["Hf goes 5.38 Å, from Hf's site to off the sites"], "saddle, eV": {"r²SCAN": 3.84, "PBEsol": 3.77, "RPBE": 3.51}, "r²SCAN Vineyard prefactor from form 1, THz": 26.0}, {"hop": 9, "from form": 4, "to form": 1, "moves": ["Hf goes 3.31 Å, from Hf's site to Hf's site", "Hf goes 3.17 Å, from Hf's site to Hf's site", "Si swings aside and back"], "saddle, eV": {"r²SCAN": 4.31, "PBEsol": 4.14, "RPBE": 3.9}, "r²SCAN Vineyard prefactor from form 1, THz": 2000.0}, {"hop": 10, "from form": 5, "to form": 7, "moves": ["Si goes 4.43 Å, from Si's site to Si's site", "Si goes 1.74 Å"], "saddle, eV": {"r²SCAN": 4.41, "PBEsol": 4.11, "RPBE": 3.93}}, {"hop": 11, "from form": 4, "to form": 6, "moves": ["Hf goes 3.34 Å, from Hf's site to Hf's site"], "saddle, eV": {"r²SCAN": 4.39, "PBEsol": 4.39, "RPBE": 4.04}, "r²SCAN Vineyard prefactor from form 1, THz": 36.0}], "directions": {"along [001]": {"the hops in one period of r²SCAN's route, each in some orientation and sense": [7, 5], "limiting hop": {"r²SCAN": 7, "PBEsol": 8, "RPBE": 8}, "migration barrier, eV": {"r²SCAN": 3.8, "PBEsol": 3.77, "RPBE": 3.51, "spread": "0.29 eV, or 8% of their mean size"}, "rates": {"r²SCAN unstable mode, i THz": 1.8, "r²SCAN Vineyard prefactor from form 1, in the fixed cell, THz": 62.0, "prefactor in a method with another limiting hop or lowest form, from r²SCAN's vibrations of those, as used, THz": {"PBEsol": 26.0, "RPBE": 26.0}, "log10 of the passages over one such saddle each way, per second, over the number of defects in the lowest form": {"100 °C": {"r²SCAN": -37.5, "PBEsol": -37.5, "RPBE": -33.9, "spread": 3.6}, "300 °C": {"r²SCAN": -19.6, "PBEsol": -19.8, "RPBE": -17.4, "spread": 2.4}, "400 °C": {"r²SCAN": -14.6, "PBEsol": -14.8, "RPBE": -12.8, "spread": 2.0}}}, "log10 of the defect's own diffusion coefficient at 300 °C, in cm²/s": {"r²SCAN": -34.1, "PBEsol": -33.9, "RPBE": -31.5}, "limiting saddle, in r²SCAN": {"moving atoms": [{"element": "Hf", "off the straight line": 0.54, "neighbours": {"Si": "1 at 2.42, 1 at 2.61, 1 at 2.66"}, "Bader charge": 1.28}], "structure": {"elements, in order": "Si20Hf20Si28Hf27", "positions": [[11.1798, -7.0196, 6.9379], [13.7929, -2.5845, 7.2222], [12.3382, -4.0098, 8.5907], [4.4989, 0.4254, 8.875], [11.1798, -0.9999, 10.2435], [5.9536, 0.8153, 6.9379], [8.5667, 5.2504, 7.2222], [7.112, 3.8251, 8.5907], [9.7251, 0.4254, 8.875], [16.4061, -0.9999, 10.2435], [11.1798, 0.8153, 6.9379], [13.7929, 5.2504, 7.2222], [12.3382, 3.8251, 8.5907], [14.9513, 0.4254, 8.875], [11.1798, 6.835, 10.2435], [16.4061, 0.8153, 6.9379], [8.5667, -2.5845, 7.2222], [7.112, -4.0098, 8.5907], [20.1776, 0.4254, 8.875], [5.9536, -0.9999, 10.2435], [3.2708, 0.0178, 6.5], [11.1101, -1.787, 7.6601], [4.5685, 3.0276, 8.1528], [1.9554, 1.2229, 9.3129], [13.7232, -1.7974, 9.8055], [8.497, 0.0178, 6.5], [16.3364, -1.787, 7.6601], [9.7947, 3.0276, 8.1528], [7.1816, 1.2229, 9.3129], [8.497, 6.0375, 9.8055], [13.7232, 0.0178, 6.5], [11.1101, 6.0479, 7.6601], [15.0209, 3.0276, 8.1528], [12.4078, 1.2229, 9.3129], [3.2708, -1.7974, 9.8055], [18.9495, 0.0178, 6.5], [5.8839, -1.787, 7.6601], [9.7947, -4.8073, 8.1528], [17.6341, 1.2229, 9.3129], [8.497, -1.7974, 9.8055], [13.7795, -4.3886, 10.5316], [12.3665, -5.7832, 11.9256], [14.9433, -1.3576, 12.1584], [11.2314, -2.834, 13.3277], [3.3162, 1.7265, 14.0137], [1.8836, 0.2976, 15.3172], [15.1939, -3.1706, 15.5192], [8.5554, 3.4454, 10.5323], [7.14, 2.0419, 11.9134], [9.7257, 6.4733, 12.1436], [16.4114, -2.774, 13.4989], [8.5368, 1.5956, 13.9229], [7.0903, 0.3034, 15.298], [9.9276, 4.6837, 15.5591], [13.7803, 3.4425, 10.5341], [12.3467, 2.0296, 11.9256], [4.5001, -1.3682, 12.1342], [11.1519, 5.0711, 13.506], [13.8126, 1.7131, 13.992], [12.4629, 0.3443, 15.3105], [4.6811, -3.1244, 15.5643], [8.5369, -4.3897, 10.5294], [17.5907, 2.0381, 11.9333], [9.7596, -1.3045, 12.2511], [5.93, -2.7622, 13.5066], [8.5666, -6.1214, 14.0121], [17.5681, 0.2922, 15.3229], [9.36, -3.8303, 15.8114], [11.076, -3.6046, 10.9058], [4.5682, 1.2366, 11.4643], [12.432, -0.5429, 12.6137], [13.7723, -3.5852, 13.1529], [11.0945, -5.3071, 14.2703], [15.0613, -0.5953, 14.6836], [5.8649, 4.2407, 10.9771], [9.8012, 1.2274, 11.4474], [17.6463, -0.5534, 12.6145], [8.5144, 4.2449, 13.1367], [5.8863, 2.4947, 14.2384], [9.8286, 7.2729, 14.6629], [17.7482, -2.2749, 15.6534], [11.0999, 4.2398, 10.9776], [15.0234, 1.2322, 11.4653], [1.9688, -0.5399, 12.6136], [13.7097, 4.2539, 13.1385], [11.118, 2.5024, 14.2535], [4.5606, -0.5478, 14.6361], [12.5097, 5.5756, 15.6548], [5.8684, -3.5983, 10.9704], [9.7919, -6.5892, 11.4664], [7.1834, -0.5483, 12.6059], [8.5026, -3.5697, 13.1135], [16.3587, 2.5189, 14.2717], [11.1819, -1.9115, 15.5691], [7.275, -2.2985, 15.6873]]}}}, "across [001]": {"the hops in one period of r²SCAN's route, each in some orientation and sense": [9, 6], "limiting hop": {"r²SCAN": 9, "PBEsol": 9, "RPBE": 9}, "migration barrier, eV": {"r²SCAN": 4.31, "PBEsol": 4.14, "RPBE": 3.9, "spread": "0.41 eV, or 10% of their mean size"}, "rates": {"r²SCAN unstable mode, i THz": 1.8, "r²SCAN Vineyard prefactor from form 1, in the fixed cell, THz": 2000.0, "doubt": "This prefactor is over a hundred times our hops' median. Higher saddles tend to have larger ones, as they soften more of the vibrations. We haven't tested whether the harmonic approximation holds there, so these rates may be far off.", "log10 of the passages over one such saddle each way, per second, over the number of defects in the lowest form": {"100 °C": {"r²SCAN": -42.9, "PBEsol": -40.6, "RPBE": -37.3, "spread": 5.6}, "300 °C": {"r²SCAN": -22.6, "PBEsol": -21.1, "RPBE": -19.0, "spread": 3.6}, "400 °C": {"r²SCAN": -17.0, "PBEsol": -15.7, "RPBE": -13.9, "spread": 3.1}}}, "log10 of the defect's own diffusion coefficient at 300 °C, in cm²/s": {"r²SCAN": -36.8, "PBEsol": -35.3, "RPBE": -33.2}, "limiting saddle, in r²SCAN": {"moving atoms": [{"element": "Hf", "off the straight line": 0.9, "neighbours": {"Si": "1 at 2.64, 1 at 2.85, 1 at 2.95, 1 at 3.22, 1 at 3.39, 1 at 3.44", "Hf": "1 at 2.91, 1 at 3.00, 1 at 3.35, 1 at 3.48"}, "Bader charge": 1.12, "moment": 0.31}, {"element": "Hf", "off the straight line": 0.17, "neighbours": {"Si": "1 at 2.57, 1 at 2.60, 1 at 2.81, 1 at 3.04, 1 at 3.18", "Hf": "1 at 2.98, 1 at 3.00, 1 at 3.02"}, "Bader charge": 1.13, "moment": 0.18}, {"element": "Si", "off the straight line": 1.98, "neighbours": {"Si": "1 at 2.42, 1 at 2.60", "Hf": "1 at 2.64, 1 at 2.66, 1 at 2.72, 1 at 2.88"}, "Bader charge": -1.01}], "structure": {"elements, in order": "Si20Hf20Si28Hf27", "positions": [[11.1798, -7.0196, 6.9379], [13.7929, -2.5845, 7.2222], [12.3382, -4.0098, 8.5907], [4.4989, 0.4254, 8.875], [11.1798, -0.9999, 10.2435], [5.9536, 0.8153, 6.9379], [8.5667, 5.2504, 7.2222], [7.112, 3.8251, 8.5907], [9.7251, 0.4254, 8.875], [16.4061, -0.9999, 10.2435], [11.1798, 0.8153, 6.9379], [13.7929, 5.2504, 7.2222], [12.3382, 3.8251, 8.5907], [14.9513, 0.4254, 8.875], [11.1798, 6.835, 10.2435], [16.4061, 0.8153, 6.9379], [8.5667, -2.5845, 7.2222], [7.112, -4.0098, 8.5907], [20.1776, 0.4254, 8.875], [5.9536, -0.9999, 10.2435], [3.2708, 0.0178, 6.5], [11.1101, -1.787, 7.6601], [4.5685, 3.0276, 8.1528], [1.9554, 1.2229, 9.3129], [13.7232, -1.7974, 9.8055], [8.497, 0.0178, 6.5], [16.3364, -1.787, 7.6601], [9.7947, 3.0276, 8.1528], [7.1816, 1.2229, 9.3129], [8.497, 6.0375, 9.8055], [13.7232, 0.0178, 6.5], [11.1101, 6.0479, 7.6601], [15.0209, 3.0276, 8.1528], [12.4078, 1.2229, 9.3129], [3.2708, -1.7974, 9.8055], [18.9495, 0.0178, 6.5], [5.8839, -1.787, 7.6601], [9.7947, -4.8073, 8.1528], [17.6341, 1.2229, 9.3129], [8.497, -1.7974, 9.8055], [13.7614, -4.4116, 10.5245], [12.26, -5.7364, 12.033], [15.0016, -1.366, 12.1783], [11.1674, -2.9621, 13.5215], [3.2452, 1.7549, 13.98], [1.795, 0.3889, 15.2771], [15.0743, -3.2042, 15.5097], [8.5507, 3.4375, 10.5192], [7.1285, 2.0177, 11.917], [9.6751, 6.5768, 12.3066], [16.5956, -2.6897, 13.7732], [8.5471, 1.642, 14.0281], [7.0866, 0.2267, 15.2952], [10.1226, 4.3047, 15.6505], [13.7848, 3.4405, 10.5291], [12.3828, 2.0062, 11.8902], [4.4723, -1.341, 12.1314], [11.0942, 5.0411, 13.5559], [13.7945, 1.6798, 13.9897], [12.3623, 0.2283, 15.3016], [4.6009, -3.0878, 15.531], [8.5574, -4.365, 10.5136], [17.6802, 2.0833, 11.9722], [9.7609, -1.3832, 12.1545], [5.8759, -2.7042, 13.4947], [8.1788, -4.8715, 15.6425], [17.6414, 0.5777, 15.32], [9.9141, -3.1897, 15.6218], [11.0984, -3.5919, 10.9448], [4.5353, 1.2429, 11.4744], [12.435, -0.5857, 12.6137], [13.7592, -3.5474, 13.0606], [15.1296, -0.528, 14.7065], [12.521, -2.3365, 15.6376], [5.8709, 4.2485, 11.034], [9.7882, 1.2254, 11.4535], [17.6152, -0.4501, 12.6081], [8.5435, 4.1404, 13.0913], [5.8546, 2.4872, 14.2355], [9.685, 9.1906, 14.1913], [19.2469, -1.3996, 14.968], [11.0837, 4.2318, 10.9962], [15.0516, 1.2408, 11.4556], [1.9272, -0.5622, 12.633], [13.7017, 4.2663, 13.1211], [11.1457, 2.3948, 14.1779], [4.532, -0.5069, 14.6348], [12.4908, 5.6231, 15.6349], [5.8694, -3.5866, 10.9697], [9.7916, -6.5946, 11.281], [7.206, -0.5707, 12.5994], [8.4788, -3.5467, 13.0997], [16.3357, 2.6024, 14.2326], [9.8219, -0.6267, 14.6778], [7.2292, -2.3925, 15.7098]]}}}}, "for reference, copper's vacancy on (111), calculated alike": {"migration barrier, eV": {"r²SCAN": 0.74, "PBEsol": 0.75, "RPBE": 0.63}, "activation energy, with its formation, eV": {"r²SCAN": 1.61, "PBEsol": 1.68, "RPBE": 1.35}}, "doubts": ["In r²SCAN the Hf vacancy on (110) forms for under 0.15 eV, so in equilibrium this face wouldn't stay as it was cut.", "Some of these results are doubtful; see the notes after them."], "notes_on_the_results": {"doubts": ["We chose this cut among ideal ones. ", "In r²SCAN the Si adatom on (110) forms for under 0.15 eV, so in equilibrium this face wouldn't stay as it was cut."]}, "run_times": ["r²SCAN relaxation of the crystal, and its stresses in each functional, in the DFT code (8 atoms): 178 s on 16 vCPUs (Intel Xeon).", "r²SCAN relaxation of the clean face in the DFT code (24 atoms): 72 s on 16 vCPUs (Intel Xeon).", "r²SCAN relaxation, 4 runs (95 to 96 atoms): 39 to 187 s each on 16 vCPUs (AMD EPYC, AMD EPYC 9755, Intel Xeon).", "r²SCAN single point, with a search for lower electronic states, in the DFT code, 8 runs (95 to 96 atoms): 338 to 1,395 s each on 16 vCPUs (AMD EPYC, Intel Xeon, Intel Xeon 6975P-C).", "PBEsol single point, with a search for lower electronic states, in the DFT code, 10 runs (95 to 96 atoms): 180 to 374 s each on 16 vCPUs (AMD EPYC, AMD EPYC 9R45, Intel Xeon, Intel Xeon 6975P-C).", "RPBE single point, with a search for lower electronic states, in the DFT code, 11 runs (95 to 96 atoms): 179 to 724 s each on 16 vCPUs (AMD EPYC, AMD EPYC 9755, AMD EPYC 9R45, Intel Xeon, Intel Xeon 6975P-C).", "r²SCAN vibrations in the DFT code (96 atoms): 9,994 s on 16 vCPUs (Intel Xeon).", "search for forms and paths on a learned potential (95 atoms): 2,161 s on 16 vCPUs (AMD EPYC).", "r²SCAN single points on proposed structures in the DFT code, 3 runs (95 atoms): 196 to 395 s each on 16 vCPUs (AMD EPYC 9755, Intel Xeon, Intel Xeon 6975P-C).", "r²SCAN relaxation, 5 runs (95 atoms): 11 to 19 s each on one H100.", "r²SCAN climbing-image elastic band in the DFT code, 6 runs (95 atoms): 580 to 1,057 s each on 16 vCPUs (AMD EPYC, AMD EPYC 9755, Intel Xeon, Intel Xeon 6975P-C).", "r²SCAN climbing-image elastic band in the DFT code, 8 runs (95 atoms): 33 to 60 s each on one H100.", "r²SCAN single point, with a search for lower electronic states, in the DFT code, 11 runs (95 atoms): 24 to 58 s each on one H100.", "r²SCAN vibrations, for some of the atoms, in the DFT code, 12 runs (95 atoms): 126 to 152 s each on one H100.", "r²SCAN vibrations, for some of the atoms, in the DFT code, 8 runs (95 atoms): 4,499 to 11,063 s each on 16 vCPUs (AMD EPYC, AMD EPYC 9755, Intel Xeon, Intel Xeon 6975P-C, Intel Xeon Platinum 8259CL).", "PBEsol single point, with a search for lower electronic states, in the DFT code, 9 runs (95 atoms): 16 to 23 s each on one H100.", "search for forms and paths on a learned potential, 2 runs (95 atoms): 1,209 to 1,954 s each on 32 vCPUs (AMD EPYC, Intel Xeon).", "r²SCAN single points on proposed structures in the DFT code, 4 runs (95 atoms): 13 to 21 s each on one H100.", "RPBE single point, with a search for lower electronic states, in the DFT code, 8 runs (95 atoms): 15 to 24 s each on one H100."]}